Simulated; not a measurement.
{"formula": "HfNiPdIn", "space_group": "F-43m", "property": "orbital make-up of the electronic states", "method": {"name": "r²SCAN, with Löwdin's projections of the states", "program": "our DFT code", "known_error": "In our tests on 61 crystals, our DFT code and VASP agreed within 0.05 eV on a centre and 1 point on a share nine times in ten, but another choice of orbitals often changes a share by 10 to 60% of itself, and typically moves a centre by 0.1 eV, or by 0.3 for an early metal's d and 0.7 for a metal's p."}, "notes": ["Our DFT code projects the states on free atoms' orbitals, made orthogonal by Löwdin's method, and our own script averages over energy, so counts and shares are approximate.", "A shell's centre is the mean energy of the middle 80% of its filled states, over all its element's atoms, and its marks are the means around their 10% and 90% points. Its count includes its share of the bonds, so a formally empty shell has one too.", "Energies are from the Fermi level, and states are counted down to −12 eV, or −17 for Hf 5d, In 5s and In 5p. A shell may have gaps between its marks, so its centre is a mean and needn't be a level. Weight in a distant band can pull a mark far out, and the centre too.", "Densities of states are of both spins, and are converged to about 5%, except beside narrow peaks and in dips. Those at the Fermi level are averaged over about 0.1 eV, so beside a steep edge they take in its tail.", "The rest of the states lies in shells that aren't named, such as most elements' outer s, or in no orbital, as between the atoms. Most metals' empty p shells aren't projected on, so their neighbours' counts and shares take in part of that weight.", "These states are calculated without spin–orbit coupling, which would split Hf 5d and In 5p."], "structure": {"cell": {"a": 6.404}, "sites": [["Hf", "4a", 0, 0, 0], ["Ni", "4c", 0.25, 0.25, 0.25], ["Pd", "4d", 0.75, 0.75, 0.75], ["In", "4b", 0.5, 0.5, 0.5]], "relaxed_in": "r²SCAN", "starting_structure": "a calculated one from the Open Quantum Materials Database"}, "values": {"filled_shells": {"Hf 5d": {"electrons_per_atom": 3.0, "centre_eV": -2.85, "lower_mark_eV": -6.0, "upper_mark_eV": -0.5}, "Ni 3d": {"electrons_per_atom": 8.9, "centre_eV": -1.86, "lower_mark_eV": -2.9, "upper_mark_eV": -0.9}, "Pd 4d": {"electrons_per_atom": 9.2, "centre_eV": -3.93, "lower_mark_eV": -5.1, "upper_mark_eV": -2.2}, "In 5s": {"electrons_per_atom": 1.1, "centre_eV": -6.75, "lower_mark_eV": -8.5, "upper_mark_eV": -2.5}, "In 5p": {"electrons_per_atom": 2.6, "centre_eV": -3.31, "lower_mark_eV": -6.0, "upper_mark_eV": -0.6}}, "states_at_the_fermi_level_per_eV_per_atom": 0.61, "mean_states_per_eV_per_atom_in_ranges_from_the_fermi_level": {"−1.5 to 0 eV": 0.6, "−0.3 to 0 eV": 0.56, "0 to 0.3 eV": 0.61, "0 to 1.5 eV": 0.38}, "shares_at_the_fermi_level_percent": {"Hf 5d": 35, "Ni 3d": 29, "In 5p": 16, "Pd 4d": 12, "In 5s": 1, "the rest": 7}, "states_at_the_fermi_level_per_eV_per_atom_of_its_element": {"Hf 5d": 0.86, "Ni 3d": 0.72, "Pd 4d": 0.3, "In 5s": 0.023, "In 5p": 0.38}}, "ground_state": {"method": "r²SCAN", "program": "our DFT code", "energy_above_hull_meV_per_atom": 53, "magnetic_order": "none"}, "notes_on_the_results": {"notes": ["Within 1.5 eV of the Fermi level the density of states, per eV and atom and averaged over about 0.1 eV, is highest (1.03) at −0.85 eV. It stays above half of that from −1.03 to +0.33 eV. Within 1.5 eV of the Fermi level it is lowest (0.15) at −1.20 eV."]}, "run_times": {"this_property": ["Our DFT code, r²SCAN single point with density of states (4 atoms, 10×10×10 k-mesh, 18×18×18 k-mesh for the density of states): 25 s on 4 vCPUs (AMD EPYC)."]}}